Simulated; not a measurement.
{"formula": "Ti3O5(OH)2", "space_group": "C2/m", "property": "relaxed structure and ground state", "method": {"name": "r²SCAN+D3", "program": "dft", "in_general": "The crystal is relaxed with density functional theory in a plane-wave PAW code, using r²SCAN+D3, with spin. That is r²SCAN, a meta-GGA functional, with the D3(BJ) correction for dispersion forces. DFT starts from a learned potential's guess (PET-MAD or PET-OMat) where that lies near the starting structure, and from the starting structure too where the guess goes far. A few collinear magnetic orders are tried wherever a moment survives, and the relaxation keeps the starting symmetry unless such an order lowers it. All this is at 0 K, for perfectly ordered crystals, without zero-point energy, spin–orbit coupling or a Hubbard U. D3 adds an attraction between pairs of atoms, whose strength goes by their elements and their numbers of neighbours. It is used with Becke–Johnson damping and without its three-body term. D4 has one, but its pair terms differ too, since they depend on charges and have other fitted numbers. In the binding between layers, chains or molecules, that difference outweighed the triples in about half of 38 crystals that we compared. For some elements the pairs' strength can change abruptly with the number of neighbours, which put steps of up to 75 meV per atom in the energies of their measured crystals as we scaled the cells. Such steps turned up with Cr, Mn, Fe, Co, Ni, Ge, Mo, Tc, Ru, Pd, In, Sn, W, Re, Tl and Pb, though seldom with some of them."}, "values": {"volume_Å3_per_atom": 11.4, "density_g_per_cm3": 3.13, "formation_energy_eV_per_atom": -2.681, "band_gap_eV": 3.54, "least_direct_gap_eV": 3.59, "magnetic_order": "none"}, "structure": {"cell": {"a": 15.774, "b": 3.723, "c": 9.413, "beta": 98.31}, "sites": [["Ti", "4i", 0.1228, 0, 0.3491], ["Ti", "4i", 0.1735, 0, 0.0172], ["Ti", "4i", 0.2286, 0, 0.7161], ["O", "4i", 0.0129, 0, 0.3579], ["O", "4i", 0.0778, 0, 0.1164], ["O", "4i", 0.1328, 0, 0.8323], ["O", "4i", 0.1692, 0, 0.5452], ["O", "4i", 0.2393, 0, 0.2442], ["O", "4i", 0.2937, 0, 0.9546], ["O", "4i", 0.3467, 0, 0.6696], ["H", "4i", 0.0162, 0, 0.1037], ["H", "4i", 0.044, 0, 0.6992]], "relaxed_in": "r²SCAN+D3", "starting_structure": "a calculated one from the Materials Project", "before_relaxation": {"space_group": "C2/m", "cell": {"a": 16.74, "b": 3.778, "c": 9.507, "beta": 100.28}, "sites": [["Ti", "4i", 0.1271, 0, 0.3397], ["Ti", "4i", 0.1771, 0, 0.007], ["Ti", "4i", 0.2311, 0, 0.7113], ["O", "4i", 0.0217, 0, 0.3448], ["O", "4i", 0.0868, 0, 0.1059], ["O", "4i", 0.1393, 0, 0.8204], ["O", "4i", 0.1746, 0, 0.5368], ["O", "4i", 0.2386, 0, 0.2476], ["O", "4i", 0.2925, 0, 0.9601], ["O", "4i", 0.3452, 0, 0.6755], ["H", "4i", 0.0282, 0, 0.0948], ["H", "4i", 0.037, 0, 0.6942]]}}, "notes_on_the_results": {"notes": ["Relaxed Ti₃O₅(OH)₂: space group C2/m, 24 atoms in the primitive cell, 11.40 Å³ per atom, 3.13 g/cm³", "Neighbours: Ti1 has 6 O (4 at 1.75 to 1.94 and 2 at 2.20 to 2.21 Å) [TiO₆ octahedron, uneven bonds, angles 74 to 105°]. Ti2 has 6 O at 1.77 to 2.24 Å [TiO₆ octahedron, uneven bonds, angles 78 to 107°]. Ti3 has 6 O (1 at 1.74, 4 at 1.95 to 1.99 and 1 at 2.33 Å) [TiO₆ octahedron, uneven bonds, angles 75 to 105°]. O1 has 1 H at 0.98 Å and 1 Ti at 1.75 Å. O2 has 1 H at 0.96 Å and 2 Ti at 1.89 and 2.20 Å (Ti–O–Ti 109°). O3 has 1 H at 1.74 Å on another atom and 2 Ti at 1.77 and 1.99 Å (Ti–O–Ti 110°). O4 has 2 Ti at 1.74 and 1.88 Å (171° apart). O5 has 4 Ti (2 at 1.95, 1 at 2.21 and 1 at 2.24 Å, the nearest two 145° apart). O6 has 4 Ti (2 at 1.94, 1 at 2.06 and 1 at 2.33 Å). O7 has 3 Ti (2 at 1.94 and 1 at 1.98 Å). H1 has 1 O at 0.96 Å, and faces 1 O at 2.37 Å (O–H···O 127°). H2 has 1 O at 0.98 Å, and faces 1 O at 1.74 Å (O–H···O 167°). The shortest Ti–Ti distance is 3.08 Å.", "The strongest bonds, judged by their lengths, form layers, and the shortest contact between those is O–H at 1.74 Å. Between atoms other than H it is O–O at 2.70 Å.", "DFT ends in this structure both from the starting structure and from a learned potential's guess.", "Formation energy: −2.681 eV per atom, from ω-Ti (space group P6/mmm; r²SCAN+D3 puts this form 22 meV per atom lower than hcp Ti), O₂ molecules and H₂ molecules.", "Magnetism: no moments survive from a start with parallel spins.", "Band gap (r²SCAN+D3): 3.54 eV, indirect, from a point near k = (0.22, 0.14, 0.2) to the zone-boundary point k = (1, 0, 0). The least direct gap is 3.59 eV, at a point near k = (0.3, 0, 0.2). Here k is in the reciprocal axes of the conventional cell."]}, "run_times": {"this_calculation": ["r²SCAN+D3 single point, 2 runs (24 atoms, 36 k-points, spin-polarised): 13 to 14 s each on 4 vCPUs (AMD EPYC).", "r²SCAN+D3 relaxation, 4 runs (24 atoms): from 5 s (24 k-points, 5 steps) to 19 s (144 k-points, 2 steps) on 16 vCPUs, summing to 41 s.", "r²SCAN+D3 single point with band energies, 2 runs (24 atoms, 36 k-points): 8 s (bands at 31 k-points) and 14 s (bands at 89 k-points) on 16 vCPUs (Intel Xeon).", "s-dftd3, D3 dispersion energies at several volumes (24 atoms): 1 s on 4 vCPUs (AMD EPYC).", "Together these used 19 vCPU-minutes."]}}